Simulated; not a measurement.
{"formula": "CaFe2(SeO3)4", "space_group": "P1", "property": "altermagnetism and spin splitting", "method": {"name": "r²SCAN+U (U = 2.5 eV on Fe)", "program": "dft", "known_error": "Its classing of a given order agreed with a second analysis for all 137 antiferromagnets in our tests, so it is as sure as the calculated order and structure."}, "notes": ["These values belong to the calculated collinear order, which may well not be the real one, and another order would have others.", "The remaining notes are on the crystal's structure and ground state.", "In our tests on oxides, the gap in r²SCAN with a U missed measured ones by 0.5 eV on average, and was about as often too wide as too narrow.", "r²SCAN+U can choose the wrong magnetic order, or give one to a crystal that really has none."], "values": {"is_altermagnet": false, "largest_spin_moment_within_a_sphere_μB": 4.0}, "structure": {"cell": {"a": 5.213, "b": 6.705, "c": 7.518, "alpha": 93.88, "beta": 92.56, "gamma": 96.55}, "sites": [["Ca", "1a", -0.0124, -0.0005, 0.0009], ["Fe", "1a", 0.1003, 0.9895, 0.4758], ["Fe", "1a", 0.5905, 0.4881, 0.9711], ["Se", "1a", 0.0781, 0.4379, 0.7191], ["Se", "1a", 0.1125, 0.5389, 0.2294], ["Se", "1a", 0.5899, 0.7921, 0.6473], ["Se", "1a", 0.6021, 0.1822, 0.2952], ["O", "1a", 0.0913, 0.6977, 0.4108], ["O", "1a", 0.1013, 0.2808, 0.5359], ["O", "1a", 0.2294, 0.3231, 0.888], ["O", "1a", 0.2975, 0.0606, 0.2493], ["O", "1a", 0.4257, 0.992, 0.621], ["O", "1a", 0.4315, 0.5866, 0.1888], ["O", "1a", 0.5329, 0.7515, 0.8661], ["O", "1a", 0.6799, 0.2347, 0.0812], ["O", "1a", 0.7587, 0.3866, 0.7574], ["O", "1a", 0.7855, 0.9879, 0.3039], ["O", "1a", 0.8975, 0.9163, 0.6898], ["O", "1a", 0.9526, 0.6508, 0.0624]], "relaxed_in": "r²SCAN+U (U = 2.5 eV on Fe)", "starting_structure": "a guess, made by putting other elements into another crystal's structure, and relaxing or resizing it with learned potentials"}, "ground_state": {"method": "r²SCAN+U", "program": "dft", "energy_above_hull_meV_per_atom": 4, "magnetic_order": "antiferromagnetic"}, "notes_on_the_results": {"notes": ["In the calculated order, spins are opposed in all of the Fe1–Fe1 pairs at 5.21 Å and in all of the Fe2–Fe2 pairs at 5.21 Å. An element's sites are numbered as they come in the structure. The real crystal's pattern can be another.", "It isn't an altermagnet, since a translation takes one spin's atoms to the other's, which makes the two spins' bands the same at every k-point. None of the orders that were searched is one."]}}